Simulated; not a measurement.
{"title": "Selective deposition: HfCp(NMe₂)₃ [(cyclopentadienyl)tris(dimethylamido)hafnium] on a layer of the inhibitor tBuCOOH [pivalic acid] on bare Cu(111)", "layer": {"each_molecule_binds_by": "tBuCOOH → C₅H₉O₂* + ½ H₂", "molecules_in_the_full_cell": 5, "molecules_per_nm2": 3.4, "note": "The layer is taken as given here, whether or not it would form and last at a process's temperature."}, "notation": "A star marks what is bound to the surface, and an inhibitor's group is written as its formula in square brackets.", "series": [{"series": "Selective deposition: HfCp(NMe₂)₃ [(cyclopentadienyl)tris(dimethylamido)hafnium] on a layer of tBuCOOH [pivalic acid] on each surface", "what_changes": "the surface"}, {"series": "Selective deposition: each precursor on a layer of tBuCOOH [pivalic acid] on bare Cu(111)", "what_changes": "the precursor"}, {"series": "Selective deposition: HfCp(NMe₂)₃ [(cyclopentadienyl)tris(dimethylamido)hafnium] on a layer of each inhibitor on bare Cu(111)", "what_changes": "the inhibitor"}], "method": {"slab": "The slab was cut from the bulk crystal, with 4 atomic layers. The lowest 2 are held at the bulk's places. Its pattern was then repeated in a wider cell. Learned potentials proposed the layer's packing. For this record DFT relaxed all but the 54 held atoms of the slab's 188 (Cu₁₀₈C₂₅H₄₅O₁₀), in a periodic cell of 13.08 by 13.08 Å at 120° (1.48 nm²) that is 32.5 Å high. Those atoms and that height are the full layer's.", "dft": "Plane-wave PAW DFT, with a cutoff of 540 eV (around which the plane waves fade out), a 2×2 mesh of k-points shifted from Γ by 0.5 and 0.5 of a step, Gaussian smearing of 0.2 eV and a dipole correction. Each gas is one molecule in a box, at the same cutoff. Structures were converged on r²SCAN+rVV10's own forces, to 0.05 eV/Å, or at worst 0.1, unless a doubt says otherwise, by our optimiser, in which a learned potential only chooses the next point. Each energy is then a single point with a search for lower electronic states, magnetic ones included. The values in optB88-vdW and rev-vdW-DF2 are such single points on r²SCAN+rVV10's structures, and not those methods' own minima or saddles.", "search": "The structures were proposed by the potential PET-MAD (PET-MAD-S 1.6, learned from r²SCAN without spin), with D3(BJ) added. For binding, the whole precursor was dropped on the layer from up to 26 starts, and the lowest were briefly annealed with the layer. A reaction's own start counts as bound too, unless the potential's way in to it has a hump that would hinder it. A lower start behind such a hump is noted, or listed as a reaction if it binds by over 1.8 eV. Each search's energies count from the lowest, in DFT, of a few forms of the layer alone, among them any lower one that it had itself made. These reactions were searched, unless a note says otherwise: the sort that is fastest on the clean face and up to two others, at the roomiest places that the layer leaves, and the likeliest of a few sorts of attack on the inhibitor. For each, the precursor was lowered into the layer from up to 26 starts, held with its bonds half made, and annealed. The lowest structures were climbed to saddles, or scanned along those bonds. Where the top was low, the precursor was also drawn back out by stages, to look for a higher point on its way in. DFT then converged the best path's top and its products, but didn't follow the path between them. A saddle has a negative curvature in DFT along the reacting bonds, and may have soft unstable motions besides. Where none was reached, the top is a structure that springs held, without the springs' energy, which can lie above or below the true saddle. Where the way in has a top too, the values are for the one whose free energy at 500 K is estimated to be higher, and each rate takes whichever is higher by its own method and temperature. One search or more was repeated with springs that keep the face's reacting atoms or the attacked inhibitor in place, as its first path had strayed. That can also bar a real path, such as one that pulls an atom out of the face. A second learned potential also annealed some of the best structures, and its structure is used where DFT found that clearly lower. A lower pose or path, or another reaction altogether, may exist.", "states": "All of these are r²SCAN+rVV10's, unless a key names another method. An atom's number is its place in the cell, and a bonded neighbour is any atom within about 1.3 times the sum of the covalent radii, which at a saddle can be a mere contact. Energies count from the surface before the step, with any arriving gas far away. The dipole is the whole cell's, and is positive where its positive end is on top. The room above a site is the mean distance to the inhibitors' nearest heavy atom from points 1.5, 3 and 4.5 Å above it, each counted up to 6 Å. Positions are those of the precursor and the atoms that hold it, with the vacuum along +z.", "rates": "Rates are by transition-state theory, from each named method's energies on r²SCAN+rVV10's structures, with a value for each temperature. The spread is the range of the methods' logarithms. rev-vdW-DF2 and optB88-vdW are close kin, so their agreement shows little. Gases are ideal, with their translation, rigid rotation, symmetry number and spin. Estimated vibrations come from a rule of ours, which turns a gas's rigid motions into soft vibrations and is fitted to calculated ones, so their prefactors are only typical ones. On 919 calculated states, most of them outside that fit, it misses the free energy's thermal part by 12% on average (about 13-fold in a rate at 280 °C), and by far more with bulky ligands, so it's shifted to match a like calculated state where there is one. For a bulky precursor that is bonded or reacting on an insulator's layer, that shift instead comes from fits of ours to how tightly its structure is held, made on about 4,000 calculated states. With each face left out in turn, they miss those states' thermal part by 5% on average (about threefold in a rate at 250 °C). They're less sure in the most crowded states, and at a top that is no saddle. On a conductor's layer the same fits are used, and are less sure, since they were made on insulators. They're corrected there by half of their mean miss on the clean face, for that precursor or else for others. Every site is taken to cover 0.2 nm², to match the calculated one, to ignore its neighbours and to trap each molecule that strikes it while it's empty. Desorption follows from that by detailed balance. “At once” marks a constant over kT/h, about 10¹³ s⁻¹, where this theory fails and no spread is given. A reaction's rate is how fast an unreacted site is converted for good, if that were its only reaction. A product can fall back until its by-product leaves, or until a further step uses it up, which is assumed to take a second. Only the time that a site spends unreacted is counted, so a rate can exceed that step's. An H atom that splits off an arriving molecule on a metal is assumed not to return. The rate includes the wait for a molecule, so it can't exceed the collisions, and methods that all reach that limit may still differ on the barrier. Tunnelling, other conformers and a weakly bound molecule's free gliding are left out, so the spread isn't the whole error. These are single steps on an ideal face, and not rates of growth."}, "known_errors": ["This method's transition states missed our check against measurements: r²SCAN+rVV10 put 18 of 19, mostly of small molecules on silicon and metals, lower against the gas than experiments do, and was off by 0.38 eV on average (76% of their mean size, or 3.7 decades in a rate at 250 °C), and rev-vdW-DF2 by 0.30 eV (59%). A second check judged r²SCAN+rVV10's mean errors by pass marks that we fixed beforehand. Its measurements are mostly of small molecules, and its desorptions mostly of weakly bound ones, near 200 K. The 55 free-energy barriers to desorption from metals were 22% off, mostly too high, which passes, but is no better than guessing one value for all (rev-vdW-DF2 was 30% off, mostly too low, and misses). Without Au and Ag r²SCAN+rVV10's error is 32%, which would miss. The 31 on bare oxides and graphite were 18% off, which passes (rev-vdW-DF2 was 29% off, and misses). The 20 prefactors of desorption were 1.5 decades off, mostly too high, which only just passes, but is no better than guessing one value for all. The 16 free-energy barriers to a first reaction on metals were 26% off, mostly too low, which misses (rev-vdW-DF2 was 26% off, mostly too low, and misses). The 14 free-energy barriers to a layer's decomposition on metals were 51% off, mostly too high, which misses, and is no better than guessing one value for all (rev-vdW-DF2 was 50% off, and misses). The worst was four times too high, in a perfect layer that left its fragments no free site, and 3 more layers gave no value. The 10 chances that a precursor reacts at a collision were 4.2 decades off, too high in 8, which misses, and is no better than guessing one value for all (rev-vdW-DF2 was 4.0 decades off, too high in 8, and misses). About half of those references are our estimates from the dose that saturates a face, whereas the calculation is for its best site. The 12 chances that H₂ or CH₄ reacts at a collision with a metal were 1.6 decades off, too high in 12, which passes (rev-vdW-DF2 was 1.0 decades off, too high in 10, and passes). The 43 full layers' densities were 27% off, which misses. On metals the outcome was right for 42 of 43 molecules that react on heating, and 18 of 27 that leave whole, which misses. Another 5 of its slowest cases hadn't ended. No rate was checked for a precursor of Mo, Ru or Hf, on a native oxide, or for any precursor on a layer.", "The layer is one packing in a small periodic cell, on an ideal slab, and a missing molecule repeats in every cell. A real layer has a range of gaps, and boundaries and dirt, and can spread aside to make room. A co-reactant can also change it, as by hydrolysing a silane's remaining ligands. So these numbers don't say whether a real film grows. No barrier in a layer has been checked against a measurement.", "Forty cases on layers were searched again, from another seed and with twice the effort. In r²SCAN+rVV10, 76 bound states moved by 0.06 eV on average (5% of the binding), and three were lower by 0.2 to 0.9 eV. 126 reactions' tops moved by 0.15 eV (13% of their mean distance from the gas's level): 12 were lower by 0.2 to 1.3 eV, and 14 higher by 0.2 to 1.0. So the fastest rate at 250 °C moved over a hundredfold on 17 of 75 faces. Both searches share their potentials and their rules for sites, and can miss the same path.", "Outside the rates, energies are electronic ones, extrapolated to no smearing, with no zero-point, thermal or entropy terms and no spin–orbit coupling. They hold for this slab and coverage, and the slab's size wasn't varied for this case.", "These are calculated steps on ideal slabs, and no forecast of whether or where a film grows, even where the methods agree. A rule that we built on such steps called 22 of 50 published cases of selective deposition rightly (44%), where always saying “no selectivity” gets 25."], "on_the_full_layer": {"the_layer_alone": {"room_above_the_roomiest_site_Å": 2.6, "work_function_eV": 4.08, "dipole_e_Å": 0.72}, "binding": {"value": {"quantity": "adsorption energy of the whole precursor, which is negative where it binds", "eV": {"r²SCAN+rVV10": -0.62, "optB88-vdW": -0.84, "rev-vdW-DF2": -0.57}, "agreement": "The slab's 3 methods with dispersion agree on the sign, and span 0.27 eV, or 44% of r²SCAN+rVV10's value."}, "held_by": "no bond or hydrogen bond, going by distances", "shortest_distances_Å": {"its H to an inhibitor's H": 2.21}, "height_of_its_Hf_above_the_undisturbed_layer's_highest_heavy_atom_Å": 3.9, "bader_charge_of_the_bound_molecule_e": 0.01}, "reactions": [{"sort": "scission of one of its C–H bonds", "equation": "HfCp(NMe₂)₃ → C₁₁H₂₂HfN₃* + H*, by C–H scission", "outcome": "DFT converged a saddle.", "doubts": ["Some of these results are doubtful; see the notes after them."], "values": [{"quantity": "energy of the saddle, from the layer and the gas apart", "eV": {"r²SCAN+rVV10": 0.9, "optB88-vdW": 0.84, "rev-vdW-DF2": 1.25}, "agreement": "The slab's 3 methods with dispersion agree on the sign, and span 0.41 eV, or 46% of r²SCAN+rVV10's value."}, {"quantity": "barrier, from the bound precursor to the saddle", "eV": {"r²SCAN+rVV10": 1.52, "optB88-vdW": 1.68, "rev-vdW-DF2": 1.82}, "agreement": "The slab's 3 methods with dispersion span 0.30 eV, or 20% of r²SCAN+rVV10's value."}, {"quantity": "that top less the same reaction's on the clean face, each from its own reactants apart, in its own cell and at its own best site, which needn't be the same one", "eV": {"r²SCAN+rVV10": 1.54, "optB88-vdW": 1.37, "rev-vdW-DF2": 1.59}, "agreement": "The slab's 3 methods with dispersion agree on the sign, and span 0.22 eV, or 14% of r²SCAN+rVV10's value."}, {"quantity": "reaction energy with all the products on the surface, from the layer and the gas apart", "eV": {"r²SCAN+rVV10": 0.32, "optB88-vdW": 0.23, "rev-vdW-DF2": 0.62}, "agreement": "The slab's 3 methods with dispersion agree on the sign, and span 0.39 eV, or 122% of r²SCAN+rVV10's value."}], "states": [{"state": "the reaction's top", "energy_eV": 0.9, "lengths_Å": {"C211–H215": 1.87, "H215–Cu100": 1.63, "C211–Cu100": 3.35}, "height_of_its_Hf_above_the_undisturbed_layer's_highest_heavy_atom_Å": 1.4, "bonded_neighbours_Å": {"Cu100": "H215 1.63, 9 Cu at 2.45 to 2.60", "C211": "H216 1.08, H217 1.09, N210 1.32", "H215": "Cu100 1.63"}, "bader_charges_e": {"Cu100": 0.04, "C211": 0.6, "H215": -0.22}, "work_function_eV": 3.13, "dipole_e_Å": 1.5}, {"state": "the products on the surface", "energy_eV": 0.32, "lengths_Å": {"C211–H215": 2.93, "H215–Cu100": 1.74, "C211–Cu100": 3.83}, "height_of_its_Hf_above_the_undisturbed_layer's_highest_heavy_atom_Å": 1.8, "bonded_neighbours_Å": {"Cu100": "H215 1.74, 9 Cu at 2.46 to 2.55", "C211": "H216 1.08, H217 1.09, N210 1.28", "H215": "Cu104 1.71, Cu100 1.74, Cu101 1.74"}, "bader_charges_e": {"Cu100": 0.06, "C211": 0.74, "H215": -0.31}, "work_function_eV": 2.53, "dipole_e_Å": 1.99}], "positions_Å": {"the reaction's top": "Cu100 -1.43 7.56 12.26; Hf189 -0.94 8.31 18.43; C190 -3.17 7.20 18.79; C191 -3.23 8.48 19.40; C192 -2.34 8.48 20.49; C193 -1.72 7.22 20.55; C194 -2.24 6.42 19.51; H195 -3.75 6.88 17.93; H196 -3.86 9.30 19.09; H197 -2.14 9.32 21.15; H198 -0.97 6.92 21.27; H199 -1.96 5.40 19.29; C200 1.20 6.04 19.39; N201 0.70 7.21 18.73; C202 1.67 7.77 17.80; H203 1.52 5.28 18.66; H204 0.44 5.59 20.02; H205 2.07 6.28 20.01; H206 1.32 8.71 17.33; H207 1.91 7.08 16.98; H208 2.60 8.03 18.31; C209 -2.78 9.14 15.98; N210 -1.45 8.60 16.28; C211 -0.60 8.71 15.28; H212 -2.73 10.03 15.36; H213 -3.32 9.39 16.90; H214 -3.38 8.39 15.44; H215 -0.77 7.67 13.74; H216 0.41 8.35 15.38; H217 -0.77 9.48 14.53; C218 -1.15 11.22 19.09; N219 -0.23 10.11 19.09; C220 0.86 10.32 20.02; H221 -1.53 11.45 20.10; H222 -2.00 11.02 18.44; H223 -0.67 12.14 18.71; H224 1.39 11.26 19.81; H225 0.48 10.39 21.06; H226 1.57 9.50 19.98"}, "notes_on_the_results": {"doubts": ["Its saddle wasn't followed down to the reactants and the products.", "Its product has a HfC₁₁H₂₂N₃ with no bond to the face or the layer. Whether that would stay wasn't calculated.", "The search moved inhibitors by up to 3.0 Å across the face, and the energies include that. No barrier to those moves was calculated, so the layer may block more than this shows."]}}, {"sort": "scission of its Hf–NMe₂ bond", "equation": "HfCp(NMe₂)₃ → Hf(C₅H₅)(NMe₂)₂* + NMe₂*"}, {"sort": "an attack at the O that anchors the inhibitor, with a ligand going to the face's Cu", "equation": "[C₅H₉O₂]* + HfCp(NMe₂)₃ → NMe₂* + [C₅H₉O₂]Hf(C₅H₅)(NMe₂)₂*", "outcome": "DFT converged a saddle.", "doubts": ["Its way in between the inhibitors wasn't followed all the way from the gas, and may have a higher point.", "Some of these results are doubtful; see the notes after them."], "values": [{"quantity": "energy of the saddle, from the layer and the gas apart", "eV": {"r²SCAN+rVV10": 1.74, "optB88-vdW": 1.46, "rev-vdW-DF2": 2.01}, "agreement": "The slab's 3 methods with dispersion agree on the sign, and span 0.55 eV, or 32% of r²SCAN+rVV10's value."}, {"quantity": "barrier, from the bound precursor to the saddle", "eV": {"r²SCAN+rVV10": 2.36, "optB88-vdW": 2.3, "rev-vdW-DF2": 2.58}, "agreement": "The slab's 3 methods with dispersion span 0.28 eV, or 12% of r²SCAN+rVV10's value."}, {"quantity": "reaction energy with all the products on the surface, from the layer and the gas apart", "eV": {"r²SCAN+rVV10": -0.08, "optB88-vdW": -0.42, "rev-vdW-DF2": -0.01}, "agreement": "The slab's 3 methods with dispersion agree on the sign, and span 0.41 eV, about a value near zero."}], "states": [{"state": "the reaction's top", "energy_eV": 1.74, "lengths_Å": {"Hf189–O179": 2.17, "Hf189–N201": 2.21, "N201–Cu85": 2.79}, "height_of_its_Hf_above_the_undisturbed_layer's_highest_heavy_atom_Å": 1.1, "bonded_neighbours_Å": {"Cu85": "O178 1.94, Cu82 2.38, Cu83 2.45, Cu84 2.47", "O179": "C177 1.26, Hf189 2.17", "Hf189": "N219 2.10, N210 2.11, N201 2.21, O179 2.17, C191 2.52, C190 2.54, C192 2.55, C194 2.57, C193 2.59", "N201": "C200 1.44, C202 1.45, Hf189 2.21"}, "bader_charges_e": {"Cu85": 0.4, "O179": -1.29, "Hf189": 2.44, "N201": -1.22}, "work_function_eV": 4.15, "dipole_e_Å": 0.67}, {"state": "the products on the surface", "energy_eV": -0.08, "lengths_Å": {"Hf189–O179": 1.99, "Hf189–N201": 7.31, "N201–Cu85": 3.79}, "height_of_its_Hf_above_the_undisturbed_layer's_highest_heavy_atom_Å": 2.7, "bonded_neighbours_Å": {"Cu85": "O178 1.94, Cu94 2.33, Cu82 2.42, Cu83 2.49", "O179": "C177 1.31, Hf189 1.99", "Hf189": "O179 1.99, N210 2.02, N219 2.04, C191 2.50, C190 2.51, C192 2.51, C193 2.53, C194 2.53", "N201": "C200 1.46, C202 1.46, Cu104 1.94, Cu84 1.98"}, "bader_charges_e": {"Cu85": 0.31, "O179": -1.3, "Hf189": 2.42, "N201": -1.11}, "work_function_eV": 2.75, "dipole_e_Å": 1.81}], "notes_on_the_results": {"doubts": ["Its saddle wasn't followed down to the reactants and the products.", "The search drew one of the face's own Cu atoms 2.0 Å up, and the energies include that. No barrier to that was calculated."]}}], "not_searched": ["The clean face's reaction HfCp(NMe₂)₃ → Hf(NMe₂)₃* + C₅H₅* wasn't searched here."], "rates": {"celsius": [150, 250, 350], "gas_pressure_Pa": 10, "log10_collisions_with_a_site_per_second": [4.1, 4.1, 4.0], "the_whole_molecule": {"vibrations": "estimated", "entropy_of_adsorption_J_per_mol_K_at_250_C_and_1_bar": -215, "desorption": {"log10_rate_constant_per_second": {"r²SCAN+rVV10": ["at once", "at once", "at once"], "rev-vdW-DF2": ["at once", "at once", "at once"], "optB88-vdW": [10.4, 12.1, "at once"]}}, "log10_share_of_sites_taken_if_it_did_not_react": {"r²SCAN+rVV10": [-8.9, -10.1, -10.9], "rev-vdW-DF2": [-9.5, -10.6, -11.4], "optB88-vdW": [-6.3, -8.0, -9.2], "spread": [3.2, 2.6, 2.2]}}, "reactions": [{"equation": "HfCp(NMe₂)₃ → C₁₁H₂₂HfN₃* + H*, by C–H scission", "note": "By r²SCAN+rVV10 at 150 °C its H could return within a second, so its rate holds only if that H is carried off.", "vibrations": "estimated", "over_its_transition_state_from_the_bound_molecule": {"log10_prefactor_per_second_at_250_C": 11.4, "arrhenius_activation_energy_eV_at_250_C": {"r²SCAN+rVV10": 1.38, "rev-vdW-DF2": 1.68, "optB88-vdW": 1.54}, "log10_rate_constant_per_second": {"r²SCAN+rVV10": [-5.0, -1.9, 0.2], "rev-vdW-DF2": [-8.6, -4.8, -2.2], "optB88-vdW": [-7.0, -3.4, -1.1], "spread": [3.6, 2.9, 2.4]}}, "log10_reverse_rate_constant_per_second": {"r²SCAN+rVV10": [5.3, 6.7, 7.7], "rev-vdW-DF2": [4.8, 6.3, 7.3], "optB88-vdW": [4.9, 6.4, 7.4], "spread": [0.5, 0.4, 0.4]}, "log10_chance_that_a_colliding_molecule_reacts_before_it_leaves": {"r²SCAN+rVV10": [-18.1, -16.1, -14.7], "rev-vdW-DF2": [-22.2, -19.5, -17.6], "optB88-vdW": [-17.4, -15.5, -14.3], "spread": [4.8, 4.0, 3.3]}, "log10_rate_per_site_per_second_if_it_were_the_only_reaction": {"r²SCAN+rVV10": [-13.9, -12.0, -10.7], "rev-vdW-DF2": [-18.1, -15.4, -13.5], "optB88-vdW": [-13.2, -11.5, -10.2], "spread": [4.9, 3.9, 3.3]}}, {"equation": "HfCp(NMe₂)₃ → Hf(C₅H₅)(NMe₂)₂* + NMe₂*"}, {"equation": "[C₅H₉O₂]* + HfCp(NMe₂)₃ → NMe₂* + [C₅H₉O₂]Hf(C₅H₅)(NMe₂)₂*, where the inhibitor's group is in square brackets", "vibrations": "estimated", "over_its_transition_state_from_the_bound_molecule": {"log10_prefactor_per_second_at_250_C": 10.2, "log10_rate_constant_per_second": {"r²SCAN+rVV10": [-17.4, -12.1, -8.6], "rev-vdW-DF2": [-20.0, -14.2, -10.3], "optB88-vdW": [-16.7, -11.5, -8.0], "spread": [3.3, 2.7, 2.3]}}, "log10_rate_per_site_per_second_if_it_were_the_only_reaction": {"r²SCAN+rVV10": [-26.3, -22.3, -19.5], "rev-vdW-DF2": [-29.5, -24.8, -21.7], "optB88-vdW": [-23.0, -19.6, -17.2], "spread": [6.5, 5.2, 4.5]}}]}}, "on_the_layer_with_one_molecule_missing": {"the_layer_alone": {"room_above_the_roomiest_site_Å": 4.0, "work_function_eV": 4.15, "dipole_e_Å": 0.68}, "binding": {"doubts": ["Some of these results are doubtful; see the notes after them."], "value": {"quantity": "adsorption energy of the whole precursor, which is negative where it binds", "eV": {"r²SCAN+rVV10": -1.33, "optB88-vdW": -1.39, "rev-vdW-DF2": -0.93}, "agreement": "The slab's 3 methods with dispersion agree on the sign, and span 0.46 eV, or 35% of r²SCAN+rVV10's value."}, "held_by": "no bond or hydrogen bond, going by distances", "shortest_distances_Å": {"its C to the face's Cu": 2.66}, "height_of_its_Hf_above_the_undisturbed_layer's_highest_heavy_atom_Å": 0.2, "bader_charge_of_the_bound_molecule_e": 0.08, "notes_on_the_results": {"doubts": ["The search moved inhibitors by up to 2.3 Å across the face, and the energies include that. No barrier to those moves was calculated, so the layer may block more than this shows."]}}, "reactions": [{"sort": "scission of one of its C–H bonds", "equation": "HfCp(NMe₂)₃ → C₁₁H₂₂HfN₃* + H*, by C–H scission", "outcome": "DFT converged a saddle.", "doubts": ["Some of these results are doubtful; see the notes after them."], "values": [{"quantity": "energy of the saddle, from the layer and the gas apart", "eV": {"r²SCAN+rVV10": 0.14, "optB88-vdW": 0.37, "rev-vdW-DF2": 0.73}, "agreement": "The slab's 3 methods with dispersion agree on the sign, and span 0.59 eV, or 421% of r²SCAN+rVV10's value."}, {"quantity": "barrier, from the bound precursor to the saddle", "eV": {"r²SCAN+rVV10": 1.46, "optB88-vdW": 1.76, "rev-vdW-DF2": 1.66}, "agreement": "The slab's 3 methods with dispersion span 0.30 eV, or 21% of r²SCAN+rVV10's value."}, {"quantity": "that top less the same reaction's on the clean face, each from its own reactants apart, in its own cell and at its own best site, which needn't be the same one", "eV": {"r²SCAN+rVV10": 0.78, "optB88-vdW": 0.9, "rev-vdW-DF2": 1.08}, "agreement": "The slab's 3 methods with dispersion agree on the sign, and span 0.30 eV, or 38% of r²SCAN+rVV10's value."}, {"quantity": "reaction energy with all the products on the surface, from the layer and the gas apart", "eV": {"r²SCAN+rVV10": -0.85, "optB88-vdW": -0.33, "rev-vdW-DF2": 0.01}, "agreement": "The slab's 3 methods with dispersion lie on both sides of zero, and span 0.86 eV, or 101% of r²SCAN+rVV10's value."}], "states": [{"state": "the reaction's top", "energy_eV": 0.14, "lengths_Å": {"C174–H179": 1.71, "H179–Cu106": 1.55, "C174–Cu106": 1.99}, "height_of_its_Hf_above_the_undisturbed_layer's_highest_heavy_atom_Å": -0.6, "bonded_neighbours_Å": {"Cu106": "H179 1.55, C174 1.99, 9 Cu at 2.47 to 2.56", "C174": "C175 1.44, C178 1.44, Cu106 1.99, Hf173 2.64", "H179": "Cu106 1.55"}, "bader_charges_e": {"Cu106": 0.13, "C174": -0.38, "H179": -0.06}, "work_function_eV": 3.75, "dipole_e_Å": 1.0}, {"state": "the products on the surface", "energy_eV": -0.85, "lengths_Å": {"C174–H179": 4.13, "H179–Cu106": 2.97, "C174–Cu106": 1.97}, "height_of_its_Hf_above_the_undisturbed_layer's_highest_heavy_atom_Å": -0.7, "bonded_neighbours_Å": {"Cu106": "C174 1.97, 9 Cu at 2.50 to 2.62", "C174": "C175 1.45, C178 1.45, Cu106 1.97, Cu103 2.30, Cu102 2.33, Hf173 2.55", "H179": "Cu108 1.70, Cu107 1.73, Cu89 1.75"}, "bader_charges_e": {"Cu106": 0.16, "C174": -0.46, "H179": -0.3}, "work_function_eV": 3.81, "dipole_e_Å": 0.94}], "positions_Å": {"the reaction's top": "Cu106 5.09 8.79 12.17; Hf173 4.99 8.73 16.44; C174 4.51 9.46 13.95; C175 3.26 9.24 14.62; C176 3.13 10.22 15.65; C177 4.27 11.03 15.64; C178 5.15 10.56 14.64; H179 5.19 7.97 13.48; H180 2.57 8.43 14.44; H181 2.29 10.32 16.32; H182 4.47 11.85 16.31; H183 6.12 10.99 14.44; C184 3.85 6.28 18.01; N185 4.10 6.91 16.73; C186 3.62 6.05 15.66; H187 4.20 6.90 18.83; H188 2.78 6.08 18.16; H189 4.36 5.30 18.08; H190 2.52 5.93 15.68; H191 3.89 6.45 14.67; H192 4.06 5.05 15.72; C193 6.20 9.79 19.18; N194 5.08 9.41 18.35; C195 3.82 9.69 19.01; H196 7.14 9.63 18.66; H197 6.15 10.86 19.46; H198 6.21 9.21 20.12; H199 2.97 9.33 18.42; H200 3.76 9.18 19.99; H201 3.67 10.77 19.20; C202 7.88 8.66 15.02; N203 6.97 8.37 16.09; C204 7.59 7.47 17.06; H205 8.81 9.13 15.36; H206 8.17 7.73 14.48; H207 7.43 9.33 14.29; H208 6.87 7.14 17.81; H209 8.42 7.96 17.58; H210 7.99 6.58 16.56"}, "notes_on_the_results": {"doubts": ["Its saddle wasn't followed down to the reactants and the products.", "The search moved inhibitors by up to 2.6 Å across the face, and the energies include that. No barrier to those moves was calculated, so the layer may block more than this shows."]}}, {"sort": "scission of its Hf–NMe₂ bond", "equation": "HfCp(NMe₂)₃ → Hf(C₅H₅)(NMe₂)₂* + NMe₂*", "outcome": "Its products didn't keep their bonds as DFT relaxed them."}, {"sort": "an attack at the O that anchors the inhibitor, with a ligand going to the face's Cu", "equation": "[C₅H₉O₂]* + HfCp(NMe₂)₃ → NMe₂* + [C₅H₉O₂]Hf(C₅H₅)(NMe₂)₂*", "outcome": "DFT converged a saddle, which in the learned potential leads from the whole precursor to the products. On the way in between the inhibitors, the potential found no hump that lay above both its own top of the reaction and a level 1.1 eV under the gas.", "doubts": ["Some of these results are doubtful; see the notes after them."], "values": [{"quantity": "energy of the saddle, from the layer and the gas apart", "eV": {"r²SCAN+rVV10": 0.33, "optB88-vdW": 0.45, "rev-vdW-DF2": 0.87}, "agreement": "The slab's 3 methods with dispersion agree on the sign, and span 0.54 eV, or 164% of r²SCAN+rVV10's value."}, {"quantity": "barrier, from the bound precursor to the saddle", "eV": {"r²SCAN+rVV10": 1.66, "optB88-vdW": 1.83, "rev-vdW-DF2": 1.8}, "agreement": "The slab's 3 methods with dispersion span 0.17 eV, or 10% of r²SCAN+rVV10's value."}, {"quantity": "reaction energy with all the products on the surface, from the layer and the gas apart", "eV": {"r²SCAN+rVV10": -1.24, "optB88-vdW": -1.33, "rev-vdW-DF2": -1.0}, "agreement": "The slab's 3 methods with dispersion agree on the sign, and span 0.33 eV, or 27% of r²SCAN+rVV10's value."}], "states": [{"state": "the reaction's top", "energy_eV": 0.33, "lengths_Å": {"Hf173–O146": 2.08, "Hf173–N185": 3.42, "N185–Cu85": 1.94}, "height_of_its_Hf_above_the_undisturbed_layer's_highest_heavy_atom_Å": 0.1, "bonded_neighbours_Å": {"Cu85": "N185 1.94, 9 Cu at 2.52 to 2.66", "O146": "C145 1.29, Hf173 2.08", "Hf173": "N194 2.00, N203 2.07, O146 2.08, C175 2.47, C174 2.48, C176 2.50, C178 2.53, C177 2.53, C195 2.73", "N185": "C184 1.44, C186 1.45, Cu85 1.94"}, "bader_charges_e": {"Cu85": 0.22, "O146": -1.31, "Hf173": 2.4, "N185": -1.08}, "work_function_eV": 3.32, "dipole_e_Å": 1.36}, {"state": "the products on the surface", "energy_eV": -1.24, "lengths_Å": {"Hf173–O146": 2.26, "Hf173–N185": 5.47, "N185–Cu85": 1.99}, "height_of_its_Hf_above_the_undisturbed_layer's_highest_heavy_atom_Å": 1.4, "bonded_neighbours_Å": {"Cu85": "N185 1.99, 9 Cu at 2.49 to 2.62", "O146": "C145 1.27, Hf173 2.26", "Hf173": "N203 2.04, N194 2.06, O147 2.21, O146 2.26, C178 2.47, C177 2.47, C176 2.50, C174 2.51, C175 2.53, C145 2.61, C204 2.87", "N185": "C184 1.46, C186 1.47, Cu85 1.99, Cu87 2.00"}, "bader_charges_e": {"Cu85": 0.19, "O146": -1.27, "Hf173": 2.42, "N185": -1.1}, "work_function_eV": 3.93, "dipole_e_Å": 0.85}], "notes_on_the_results": {"doubts": ["Its product is a neutral HfC₁₄H₂₆N₂O₂ with no bond to the face or the layer, which could desorb. That wasn't calculated, so its rate isn't that of anything's staying, and leaves out any escape before that product falls back."]}}], "not_searched": ["The clean face's reaction HfCp(NMe₂)₃ → Hf(NMe₂)₃* + C₅H₅* wasn't searched here."], "rates": {"celsius": [150, 250, 350], "gas_pressure_Pa": 10, "log10_collisions_with_a_site_per_second": [4.1, 4.1, 4.0], "the_whole_molecule": {"vibrations": "estimated", "entropy_of_adsorption_J_per_mol_K_at_250_C_and_1_bar": -215, "desorption": {"log10_prefactor_per_second_at_250_C": 19.1, "arrhenius_activation_energy_eV_at_250_C": {"r²SCAN+rVV10": 1.21, "rev-vdW-DF2": 0.81, "optB88-vdW": 1.28}, "log10_rate_constant_per_second": {"r²SCAN+rVV10": [4.7, 7.4, 9.3], "rev-vdW-DF2": [9.4, 11.3, 12.5], "optB88-vdW": [3.9, 6.8, 8.8], "spread": [5.5, 4.5, 3.7]}}, "log10_share_of_sites_taken_if_it_did_not_react": {"r²SCAN+rVV10": [-0.6, -3.4, -5.3], "rev-vdW-DF2": [-5.3, -7.2, -8.5], "optB88-vdW": [-0.2, -2.7, -4.7], "spread": [5.1, 4.5, 3.8]}}, "reactions": [{"equation": "HfCp(NMe₂)₃ → C₁₁H₂₂HfN₃* + H*, by C–H scission", "note": "By r²SCAN+rVV10 at 150 °C its H could return within a second, so its rate holds only if that H is carried off.", "vibrations": "estimated", "over_its_transition_state_from_the_bound_molecule": {"log10_prefactor_per_second_at_250_C": 11.7, "arrhenius_activation_energy_eV_at_250_C": {"r²SCAN+rVV10": 1.32, "rev-vdW-DF2": 1.52, "optB88-vdW": 1.61}, "log10_rate_constant_per_second": {"r²SCAN+rVV10": [-4.0, -1.1, 1.0], "rev-vdW-DF2": [-6.4, -3.0, -0.6], "optB88-vdW": [-7.5, -3.9, -1.4], "spread": [3.5, 2.8, 2.4]}}, "log10_reverse_rate_constant_per_second": {"r²SCAN+rVV10": [1.3, 3.6, 5.2], "rev-vdW-DF2": [4.4, 6.1, 7.3], "optB88-vdW": [4.8, 6.5, 7.6], "spread": [3.5, 2.9, 2.4]}, "log10_chance_that_a_colliding_molecule_reacts_before_it_leaves": {"r²SCAN+rVV10": [-8.7, -8.5, -8.3], "rev-vdW-DF2": [-15.8, -14.2, -13.1], "optB88-vdW": [-11.4, -10.7, -10.2], "spread": [7.1, 5.7, 4.8]}, "log10_rate_per_site_per_second_if_it_were_the_only_reaction": {"r²SCAN+rVV10": [-4.7, -4.4, -4.3], "rev-vdW-DF2": [-11.7, -10.2, -9.1], "optB88-vdW": [-7.7, -6.6, -6.1], "spread": [7.0, 5.8, 4.8]}}, {"equation": "[C₅H₉O₂]* + HfCp(NMe₂)₃ → NMe₂* + [C₅H₉O₂]Hf(C₅H₅)(NMe₂)₂*, where the inhibitor's group is in square brackets", "vibrations": "estimated", "over_its_transition_state_from_the_bound_molecule": {"log10_prefactor_per_second_at_250_C": 9.9, "log10_rate_constant_per_second": {"r²SCAN+rVV10": [-9.3, -5.6, -3.1], "rev-vdW-DF2": [-11.0, -7.0, -4.3], "optB88-vdW": [-11.4, -7.3, -4.5], "spread": [2.1, 1.7, 1.4]}}, "log10_rate_per_site_per_second_if_it_were_the_only_reaction": {"r²SCAN+rVV10": [-9.9, -9.0, -8.4], "rev-vdW-DF2": [-16.2, -14.2, -12.7], "optB88-vdW": [-11.6, -10.1, -9.3], "spread": [6.3, 5.2, 4.3]}}]}}, "run_times": ["annealing of the layer with the learned potential PET-MAD and D3(BJ), 2 runs (172 to 188 atoms): 456 to 484 s each on 16 vCPUs (AMD EPYC).", "search for the precursor's poses on the layer with the learned potential PET-MAD and D3(BJ), 2 runs (210 to 226 atoms): 1,370 to 1,451 s each on 16 vCPUs (AMD EPYC).", "search for the precursor's reaction in the layer with the learned potential PET-MAD and D3(BJ), 7 runs (210 to 226 atoms): 4,004 to 6,790 s each on 16 vCPUs (AMD EPYC).", "r²SCAN+rVV10 relaxation of a molecule in the DFT code, with the learned potential PET-MAD choosing the steps (38 atoms): 79 s on 16 vCPUs (AMD EPYC).", "r²SCAN+rVV10 single point of a molecule in the DFT code, with a search for lower electronic states (38 atoms): 49 s on 16 vCPUs (AMD EPYC).", "r²SCAN+rVV10 relaxation, with the learned potential PET-MAD choosing the steps, 22 runs (172 to 226 atoms): 153 to 3,054 s each on 16 vCPUs (AMD EPYC, Intel Xeon).", "anneals by molecular dynamics, and relaxations with a learned potential, and not DFT, 12 runs (210 to 226 atoms): 169 to 261 s each on one shared H100.", "a run of the DFT code that needed more memory, 23 runs (210 to 226 atoms): 794 to 3,797 s each on 16 vCPUs (AMD EPYC, Intel Xeon).", "r²SCAN+rVV10 single point, with a search for lower electronic states, 5 runs (210 to 226 atoms): 986 to 4,006 s each on 32 vCPUs (AMD EPYC, Intel Xeon).", "r²SCAN+rVV10 single point, with a search for lower electronic states, 10 runs (172 to 226 atoms): 1,567 to 11,092 s each on 16 vCPUs (AMD EPYC, Intel Xeon).", "r²SCAN+rVV10 search for a saddle in the DFT code, with the learned potential PET-MAD choosing the steps, 10 runs (210 to 226 atoms): 423 to 2,303 s each on 16 vCPUs (AMD EPYC, Intel Xeon).", "r²SCAN+rVV10 held relaxation, with the learned potential PET-MAD choosing the steps (226 atoms): 965 s on 16 vCPUs (AMD EPYC).", "rev-vdW-DF2 single point, with a search for lower electronic states, 5 runs (172 to 226 atoms): 1,147 to 3,745 s each on 16 vCPUs (AMD EPYC, Intel Xeon).", "optB88-vdW single point, with a search for lower electronic states, 7 runs (172 to 226 atoms): 883 to 3,042 s each on 16 vCPUs (AMD EPYC, Intel Xeon).", "rev-vdW-DF2 single point of a molecule in the DFT code, with a search for lower electronic states (38 atoms): 27 s on 16 vCPUs (AMD EPYC).", "optB88-vdW single point of a molecule in the DFT code, with a search for lower electronic states (38 atoms): 33 s on 16 vCPUs (AMD EPYC).", "rev-vdW-DF2 single point, with a search for lower electronic states, 10 runs (210 to 226 atoms): 446 to 1,827 s each on 32 vCPUs (AMD EPYC, Intel Xeon).", "optB88-vdW single point, with a search for lower electronic states, 8 runs (210 to 226 atoms): 571 to 2,251 s each on 32 vCPUs (AMD EPYC, Intel Xeon)."]}